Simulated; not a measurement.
{"formula": "Sb2S3", "space_group": "Pnma", "property": "a dopant's or impurity's charge states, levels and formation energy", "of": {"defect": "interstitial Al"}, "series": ["Guests between the atoms in Sb2S3 (Pnma)", "Al between the atoms in different crystals"], "results": {"r²SCAN+rVV10": {"method": {"name": "r²SCAN+rVV10 supercell at one k-point, searched from several starting structures in PBEsol, with more supplied afterwards, corrected for its size, and set against HSE06's band edges, with the energies of the states that are stable or nearly so from a larger supercell of 120 atoms at four k-points", "program": "VASP 6.6.1 for the supercells and the alignment of the band edges, and our DFT code for the host's permittivities, gap in HSE06 and competing phases, with our own scripts for the search, the relaxations and the size correction", "known_error": "As it's run here, against 10 measured levels of interstitials (all in Si or Ge), this method was 0.08 eV off on average, or 7% of the gap (18% at worst), where guessing mid-gap is 27% off. Any that it didn't find in the gap (2) count as at its edge. That passed our mark. The tests of the method as it's run here weren't blind: the calculation, and our rules for which values count, were refined after results on those cases had been seen, though nothing was fitted to them. Formation energies were checked only for 8 interstitial 3d metals in Si, and were 0.43 eV (16%) from measured ones on average, and mostly too low.", "formation_energies": "They are VASP's, all lowered by 0.01 eV, which is our DFT code's difference from it on single points at a charge of +3, each with its own elements. That is because VASP's PAW files here are lighter."}, "values": {"host_band_gap_in_HSE06_eV": 1.83, "stable_charges": [3, 1, -1], "further_charges_may_be_stable": true, "transition_levels": [{"charges": "+3/+1", "above_valence_band_eV": 1.03, "below_conduction_band_eV": 0.8}, {"charges": "+1/-1", "above_valence_band_eV": 1.46, "below_conduction_band_eV": 0.37}], "formation_energy_with_fermi_level_at_valence_band_top_eV": {"+3": -4.15, "+2": -2.89, "+1": -2.09, "-1": 0.82}, "formation_energy_with_fermi_level_in_mid_gap_eV": -1.41, "growth_for_these_energies": {"chemical_potentials_from_elements_at_0_K_eV": {"Al": 0.0}}, "capture_of_a_carrier": {"check_of_the_relaxation_energy": {"method": "r²SCAN+rVV10 in VASP, on its own structures, corrected for each cell's size", "in_the_first_supercell_at_one_k_point_eV": 0.84, "in_120_atoms_with_four_k_points_eV": 0.87}, "charge_before": 2, "captures": "electron", "zero_phonon_line_eV": 1.03, "relaxation_energy_eV": 0.84, "mean_phonon_energy_meV": null, "huang_rhys_factor": null, "classical_barrier_to_nonradiative_capture_eV": null, "emission_peak_if_radiative_eV": null, "emission_width_at_300_K_eV": null}}, "bader_charges": {"method": "Bader's partition of r²SCAN+rVV10's density in our DFT code, on VASP's structures and spins, in units of e. They are usually much smaller than formal charges.", "by_the_cell's_charge": {"+3": {"guest": 2.36, "nearest_neighbours": [{"element": "S", "count": 4, "mean_charge": -1.14, "in_the_perfect_crystal": -0.85}]}, "+1": {"guest": 2.25, "nearest_neighbours": [{"element": "Sb", "count": 1, "mean_charge": 0.32, "in_the_perfect_crystal": 1.28}, {"element": "S", "count": 3, "mean_charge": -1.13, "in_the_perfect_crystal": -0.86}]}, "−1": {"guest": 2.3, "nearest_neighbours": [{"element": "S", "count": 5, "mean_charge": -1.06, "in_the_perfect_crystal": -0.86}]}}}, "second_code": {"method": "Our DFT code repeated the stable states in r²SCAN+rVV10 as single points on VASP's structures and spins, with its own PAW files and its own energies of the elements. It then searched each for a lower electronic state, with the spin free and the atoms held. The structures, the band edges, any change in a larger supercell and any hydrogen-like estimate are taken from the first calculation, so those aren't checked.", "levels_above_valence_band": {"(+3/+1)": {"VASP_eV": 1.03, "dft_eV": 1.03, "difference_as_percent_of_the_gap": 0.2}, "(+1/−1)": {"VASP_eV": 1.46, "dft_eV": 1.47, "difference_as_percent_of_the_gap": 0.9}}, "formation_energy_from_the_elements_in_mid_gap": {"VASP_eV": -1.4, "dft_eV": -1.41, "difference_as_percent": -0.9}, "search_by_charge": {"+3": "It found no state more than 0.05 eV lower.", "+1": "It found no state more than 0.05 eV lower.", "−1": "It found no state more than 0.05 eV lower."}}, "g0w0": {"method": "Our DFT code ran G₀W₀ from r²SCAN, without spin–orbit coupling, on the host's own cell, with a k-mesh of 4×2×2, and on the defect's closed shells, with the supercell's 60 sites and one k-point. A closed shell's quasiparticle gives the level with the atoms held, and our own code corrects that for the cell's size, taking its charge as a point. VASP's energy of the relaxation that follows is added where an electron leaves, and subtracted where one arrives. A level that takes several electrons at once is the mean of its steps. These levels weren't converged in the cell's size or checked against measurements, and a d or f level can depend strongly on the functional from which G₀W₀ starts.", "host's_gap_eV": 1.91, "levels": {"(+3/+1)": {"r²SCAN+rVV10's_level_as_percent_of_HSE06's_gap": 56, "no_value_in_G₀W₀": "Some of the charge went to a band."}}}}, "HSE06": {"method": {"name": "HSE06 supercell at one k-point, with the atoms relaxed from where r²SCAN+rVV10 left them after a search in PBEsol, and from the structures that were supplied afterwards, and corrected for its size, with r²SCAN+rVV10's changes of energy in a larger supercell of 120 atoms at four k-points", "program": "Our DFT code, after the semilocal runs in VASP 6.6.1, with our own scripts for the search, the relaxations and the size correction", "known_error": "As it's run here, against 9 measured levels of interstitials (all in Si or Ge), this method was 0.13 eV off on average, or 12% of the gap (28% at worst), where guessing mid-gap is 26% off. Any that it didn't find in the gap (2) count as at its edge. That missed our pass mark, since it lacked over a fifth of the levels. It gave no value for 1 more. The tests of the method as it's run here weren't blind: the calculation, and our rules for which values count, were refined after results on those cases had been seen, though nothing was fitted to them."}, "values": {"host_band_gap_eV": 1.84, "stable_charges": [3, 1, -1], "further_charges_may_be_stable": true, "transition_levels": [{"charges": "+3/+1", "above_valence_band_eV": 1.01, "below_conduction_band_eV": 0.83}, {"charges": "+1/-1", "above_valence_band_eV": 1.52, "below_conduction_band_eV": 0.31}]}}, "DD-RSH-CAM": {"method": {"name": "DD-RSH-CAM supercell at one k-point, with the atoms relaxed from where r²SCAN+rVV10 left them after a search in PBEsol, and from the structures that were supplied afterwards, and corrected for its size, with r²SCAN+rVV10's changes of energy in a larger supercell of 120 atoms at four k-points", "program": "Our DFT code, after the semilocal runs in VASP 6.6.1, with our own scripts for the search, the relaxations and the size correction", "known_error": "As it's run here, against 9 measured levels of interstitials (all in Si or Ge), this method was 0.23 eV off on average, or 20% of the gap (54% at worst), and mostly too high, where guessing mid-gap is 26% off. Any that it didn't find in the gap (2) count as at its edge. That missed our pass mark, since it lacked over a fifth of the levels. It gave no value for 1 more. The tests of the method as it's run here weren't blind: the calculation, and our rules for which values count, were refined after results on those cases had been seen, though nothing was fitted to them."}, "values": {"host_band_gap_eV": 1.81, "stable_charges": [3, 1, -1], "further_charges_may_be_stable": true, "transition_levels": [{"charges": "+3/+1", "above_valence_band_eV": 1.0, "below_conduction_band_eV": 0.81}, {"charges": "+1/-1", "above_valence_band_eV": 1.51, "below_conduction_band_eV": 0.31}]}}}, "agreement": "The functionals r²SCAN+rVV10, HSE06 and DD-RSH-CAM agree that this defect can turn positive (a donor level) or negative (an acceptor level), and that it is stable at a charge of +3, +1 and −1. A level counts here however deep it is, and needn't dope the crystal. Further charges may be stable in each. Of the levels that can be compared, (+1/−1) differs most: r²SCAN+rVV10, HSE06 and DD-RSH-CAM put it 80%, 83% and 83% of the way up their gaps, and differ by 3% of the gap. These results aren't independent: they share the structures that were supplied, the hybrids otherwise start from r²SCAN+rVV10's structures and spins, or from each other's, and try no other charge, and r²SCAN+rVV10 takes HSE06's band edges.", "formation_energy_from_the_elements_in_mid_gap": {"about": "The guest comes from its element at 0 K, and any atom that it replaces returns to its own, so no compound limits their chemical potentials. The Fermi level is in the middle of HSE06's gap, and each method has its own lowest charge there. The elements have r²SCAN's structures and magnetic orders in each method, but for weak moments and moves worth under 0.05 eV, and any change that r²SCAN found in a larger supercell is added in each. Unless it's noted otherwise, the r²SCAN and rev-vdW-DF2 values are VASP's, shifted by our DFT code's difference from it on single points in r²SCAN. The HSE06 value comes from the same code and supercells as its levels, with no dispersion forces. The rev-vdW-DF2 value comes from single points in VASP on r²SCAN's structures and spins, at each charge within 0.5 eV of the lowest in r²SCAN. HSE06's and rev-vdW-DF2's formation energies haven't been checked against measurements.", "r²SCAN+rVV10": {"program": "VASP, shifted towards our DFT code", "charge": 3, "energy_eV": -1.41}, "HSE06": {"program": "our DFT code", "charge": 3, "energy_eV": -1.37, "by_charge_with_fermi_level_at_valence_band_top_eV": {"+3": -4.13, "+1": -2.12, "−1": 0.93}}, "rev-vdW-DF2": {"program": "VASP, shifted towards our DFT code", "charge": 3, "energy_eV": -1.32}, "agreement": {"on_the_sign": "they agree", "spread_eV": 0.09, "spread_as_percent_of_the_mean_size": 7}}, "explaining_quantities": {"about": "These are for the first supercell, and the charges that came out stable, except those whose energy is only an estimate. Each functional relaxes from the last one's structure, and stops once it's predicted to gain under 8 meV more (16 in r²SCAN, after its first step), so distances may be a few hundredths of an Å off its own minimum, or still the last one's. One k-point can split bonds that should be equal, by as much as 6% for a soft centre in a narrow gap, and so a splitting of that size doesn't show a real distortion. A guest's move off its site may be false too. Orbitals are Kohn–Sham ones at the supercell's one k-point, which misses the band edges, and count from that functional's own valence-band top with no correction for the cell's charge, so they aren't transition levels. The nearest atoms needn't all be bonded.", "host_band_edges_on_r²SCAN+rVV10's_structure_with_the_mean_potentials_aligned": {"r²SCAN+rVV10": {"valence_band_top_eV": 0.0, "conduction_band_bottom_eV": 1.45}, "HSE06": {"valence_band_top_eV": -0.23, "conduction_band_bottom_eV": 1.6}}, "host_static_permittivity_in_r²SCAN_principal_values": [11.1, 76.5, 126.2], "r²SCAN+rVV10": {"moments_and_shares": "within VASP's atomic spheres", "by_charge": {"+3": {"nearest_atoms_Å": {"S": [2.22, 2.25, 2.25, 2.25]}, "largest_move_of_a_host_atom_Å": 0.3, "the_cell's_moment_μB": 0, "highest_filled_orbital": {"eV": -0.1, "percent_on_the_guest": 0}, "lowest_empty_orbital": {"eV": 1.29, "percent_on_the_guest": 5}}, "+1": {"nearest_atoms_Å": {"S": [2.22, 2.25, 2.31], "Sb": [2.58]}, "largest_move_of_a_host_atom_Å": 1.72, "the_cell's_moment_μB": 0, "highest_filled_orbital": {"eV": -0.11, "percent_on_the_guest": 2}, "lowest_empty_orbital": {"eV": 1.76, "percent_on_the_guest": 0}}, "-1": {"nearest_atoms_Å": {"S": [2.3, 2.43, 2.45, 2.47, 2.49]}, "largest_move_of_a_host_atom_Å": 2.5, "the_cell's_moment_μB": 0, "highest_filled_orbital": {"eV": 0.38, "percent_on_the_guest": 0}, "lowest_empty_orbital": {"eV": 1.61, "percent_on_the_guest": 0}}}}, "HSE06": {"moments_and_shares": "Hirshfeld's and Voronoi's, in our DFT code", "by_charge": {"+3": {"nearest_atoms_Å": {"S": [2.22, 2.24, 2.25, 2.25]}, "largest_move_of_a_host_atom_Å": 0.32, "the_cell's_moment_μB": 0, "highest_filled_orbital": {"eV": -0.13, "percent_on_the_guest": 0}, "lowest_empty_orbital": {"eV": 1.82, "percent_on_the_guest": 6}}, "+1": {"nearest_atoms_Å": {"S": [2.23, 2.25, 2.31], "Sb": [2.62]}, "largest_move_of_a_host_atom_Å": 1.76, "the_cell's_moment_μB": 0, "highest_filled_orbital": {"eV": -0.17, "percent_on_the_guest": 4}, "lowest_empty_orbital": {"eV": 2.24, "percent_on_the_guest": 0}}, "-1": {"nearest_atoms_Å": {"S": [2.29, 2.43, 2.44, 2.46, 2.49]}, "largest_move_of_a_host_atom_Å": 2.49, "the_cell's_moment_μB": 0, "highest_filled_orbital": {"eV": 0.32, "percent_on_the_guest": 1}, "lowest_empty_orbital": {"eV": 2.05, "percent_on_the_guest": 1}}}}, "DD-RSH-CAM": {"moments_and_shares": "Hirshfeld's and Voronoi's, in our DFT code", "by_charge": {"+3": {"nearest_atoms_Å": {"S": [2.22, 2.24, 2.25, 2.25]}, "largest_move_of_a_host_atom_Å": 0.31, "the_cell's_moment_μB": 0, "highest_filled_orbital": {"eV": -0.15, "percent_on_the_guest": 0}, "lowest_empty_orbital": {"eV": 1.77, "percent_on_the_guest": 6}}, "+1": {"nearest_atoms_Å": {"S": [2.23, 2.25, 2.31], "Sb": [2.63]}, "largest_move_of_a_host_atom_Å": 1.76, "the_cell's_moment_μB": 0, "highest_filled_orbital": {"eV": -0.17, "percent_on_the_guest": 5}, "lowest_empty_orbital": {"eV": 2.21, "percent_on_the_guest": 1}}, "-1": {"nearest_atoms_Å": {"S": [2.29, 2.42, 2.44, 2.47, 2.48]}, "largest_move_of_a_host_atom_Å": 2.52, "the_cell's_moment_μB": 0, "highest_filled_orbital": {"eV": 0.4, "percent_on_the_guest": 1}, "lowest_empty_orbital": {"eV": 2.02, "percent_on_the_guest": 1}}}}}, "structure": {"host": {"relaxed_in": "r²SCAN+rVV10", "relaxed_by": "our DFT code", "cell": {"a": 11.467, "b": 3.841, "c": 11.223}, "sites": [["Sb", "4c", 0.029, 0.25, 0.1735], ["Sb", "4c", 0.3524, 0.25, 0.9652], ["S", "4c", 0.0497, 0.25, 0.6223], ["S", "4c", 0.2047, 0.25, 0.3092], ["S", "4c", 0.3759, 0.25, 0.561]], "starting_structure": "a calculated one from the Materials Project"}, "defect_in_r²SCAN+rVV10": {"supercell_vectors_Å": [[0.0, 0.0, -11.223], [0.0, -11.467, 0.0], [-11.522, 0.0, 0.0]], "the_16_nearest_atoms_from_the_guest_by_charge_Å": {"+3": [["S", 0.01, 2.11, -0.69], ["S", -0.02, -1.6, -1.58], ["S", 1.83, -0.61, 1.16], ["S", -1.83, -0.62, 1.16], ["Sb", 2.0, -2.77, -0.22], ["Sb", -2.0, -2.77, -0.23], ["Sb", 0.01, -1.4, 3.27], ["Sb", 1.98, 1.01, -2.79], ["Sb", -1.98, 1.02, -2.79], ["Sb", -1.92, 3.11, 1.48], ["Sb", 1.96, 3.11, 1.49], ["S", 0.02, -3.58, 2.08], ["S", 3.85, -1.65, -1.51], ["S", -3.87, -1.65, -1.52], ["S", -3.83, 2.14, -0.87], ["S", 0.0, 0.36, -4.47]], "+1": [["S", 0.71, 1.78, -1.12], ["S", -1.34, 0.68, 1.68], ["S", -1.17, -1.11, -1.66], ["Sb", 1.7, -1.67, 0.97], ["S", 2.71, 0.62, 1.76], ["Sb", -3.26, -0.37, 0.52], ["Sb", -1.28, 1.07, -2.9], ["S", 2.64, -1.27, -1.87], ["S", -3.23, 1.67, -1.07], ["Sb", 2.61, 1.03, -2.81], ["S", 0.7, -2.23, 3.23], ["S", 0.58, -4.22, 0.31], ["Sb", 0.64, 3.27, 2.8], ["Sb", 0.7, -2.38, -3.6], ["S", 0.66, -0.09, -4.55], ["Sb", -1.31, -1.0, 4.35]], "-1": [["S", 0.03, 2.08, -0.98], ["S", -1.71, -0.9, -1.48], ["S", 1.72, -0.96, -1.46], ["S", -1.74, 0.6, 1.65], ["S", 1.75, 0.63, 1.65], ["Sb", -0.09, -2.46, 1.61], ["Sb", -1.9, 2.93, 0.8], ["Sb", 1.92, 2.96, 0.77], ["Sb", 3.74, -0.47, 0.15], ["Sb", -3.77, -0.4, 0.09], ["Sb", 1.95, 1.0, -3.11], ["Sb", -1.93, 1.05, -3.12], ["S", 2.35, -2.92, 0.99], ["S", -2.63, -2.89, 0.57], ["S", 0.01, 3.42, 2.61], ["S", 0.02, -0.07, -4.36]]}}}, "notes": {"on all the methods": ["Charges from +3 to −1 were calculated, in a supercell of 60 atoms whose images lie 11.2 Å apart. There, at one mean-value k-point, away from Γ, VASP relaxed 101 defect structures with PBEsol, and then, with r²SCAN+rVV10, the best at each charge that the defect held. A relaxation stops, often at its first step in the second functional, once it is predicted to gain under 4 meV more in the first or 8 meV in the second (16 after its first step), and that gain is counted. One that runs out of steps may have up to 50 meV left. The size correction (after Kumagai and Oba) uses a static permittivity of 11 to 126 by axis. Of the structures in PBEsol, 72 began from random places, at charges of +3, +2 and +1, and one of these came to no usable end. An earlier best structure at each such charge was also relaxed further in PBEsol, towards a tolerance of 0.2 meV. Where PBEsol left other forms near the best there, the lowest few were relaxed in r²SCAN+rVV10 too. Last, three in PBEsol began from the best structure of a nearby charge. That stage found no clearly lower state that is counted. Since the first supercell's size can decide between close structures, one more of them, at a charge of +1, was relaxed in r²SCAN+rVV10 in a larger one too. No clearly lower state came of that. After all that, one more structure was supplied, since other runs of ours suggested a lower state or a further stable charge. At −1 there was one that we had reached by relaxations, at this charge or others, from a starting structure with the guest in a host atom's place and that atom beside it. That one was relaxed in r²SCAN+rVV10 in the first supercell and, if it was sound there, in the larger one, which decides. At −1 it gave the only state that the defect holds by itself in r²SCAN+rVV10. This study's search in PBEsol hadn't reached −1. Each form that we had reached so was also tried in PBEsol at any nearby charge where it seemed promising, and only the best were supplied.", "But for what was supplied, only its likeliest places and some random ones were calculated, so a lower one may have been missed.", "A guest that takes a host atom's site, and leaves that atom between the others, can count as this defect too, but the search often misses such forms. The values aren't compared with those of the two as separate defects, which may cost less.", "At a charge of −1 it has in effect taken one Sb's site in the first supercell, so the atom without a site is the host's.", "Only the nearest neighbours are listed, so longer bonds may be left out.", "Every value leaves out spin–orbit coupling, which in r²SCAN+rVV10 narrows the host's gap by 0.06 eV (4%).", "The host was relaxed with its symmetry kept. On a coarser k-mesh that both codes took, VASP's gap with the supercell's PAW files differs from our DFT code's in HSE06 by −0.042 eV (−2.3%), and in DD-RSH-CAM by −0.082 eV (−4.5%). The conduction-band bottom is set by our DFT code's gap, so depths below it from VASP's cells would change by as much against VASP's own.", "DD-RSH-CAM's share of exact exchange comes from the electronic permittivity in r²SCAN, and wasn't made self-consistent. Fitted to the screening in the random-phase approximation on r²SCAN's bands, its inverse range is 1.24 Å⁻¹.", "The search can still miss a lower structure. In 91 settled defects of a random sample, twelve further random starting structures at each charge that they held lowered the least energy at some Fermi level by over 0.1 eV in 11, in r²SCAN's first supercell. The median of those falls was 0.4 eV (17% of the gap), and the largest 1.9 eV. Counting unstable charges too, 27 of 424 states fell by over 0.1 eV. This record's search had one more round than was tested there, and how often that still misses a structure wasn't measured.", "To scale any error here, 0.1 eV is 5.5% of this crystal's gap in HSE06. The tests and other runs of ours that the methods' notes cite mostly used earlier builds of the programs."], "on r²SCAN+rVV10": ["Aligned by the mean electrostatic potential, HSE06's valence-band top lies 0.23 eV below r²SCAN+rVV10's, and its conduction-band bottom 0.15 eV above r²SCAN+rVV10's, whose gap is 1.45 eV with the supercell's settings. Unless it is said below, a deep level stays put while those edges move, so its depth changes by that edge's shift.", "With r²SCAN+rVV10, VASP also relaxed the states that are stable or nearly so in a larger supercell, of 120 atoms whose images lie 16.0 Å apart, and corrected them likewise. That changed their energies by +0.06 eV at +3, −0.02 eV at +2, −0.11 eV at +1 and +0.02 eV at −1. In that cell they and the perfect crystal were last relaxed with four k-points in place of one, which by itself changed their energies by up to 0.01 eV. The results include those changes, while the structures and the relaxation that follows a capture are the first cell's. Any other charge takes the change of the nearest one that was repeated. Counting from the valence-band top, the first cell alone gave (+3/+1) at 1.12 eV; (+1/−1) at 1.39 eV.", "The level (+3/+1) takes more than one electron at once (negative U), and there the charge +2 lies 0.23 eV higher. The level (+1/−1) takes more than one electron at once (negative U), and there the charge 0 lies 0.37 eV higher by a hydrogen-like estimate.", "At a charge of +3, it has 4 S at 2.22 to 2.25 Å. At a charge of +1, it has 3 S at 2.22 to 2.31 Å and 1 Sb at 2.58 Å, and one Sb atom has moved 1.7 Å away from it. At a charge of −1, it has 5 S at 2.30 to 2.49 Å, and one Sb atom has moved 2.5 Å away from it.", "At a charge of +2 the defect can capture an electron from the conduction-band bottom, which frees 1.03 eV. The atoms then rearrange, by 24.3 amu^½ Å in mass-weighted distance, and give 0.84 eV to phonons, so the emission peaks at 0.19 eV. Of that relaxation, 0.07 eV is the correction for the cell's size, mostly for the ions' polarisation beyond it. The motion and its forces are only those within the cell. An atom moves by 1.5 Å or more, even to the nearest copy of the final structure. Any error in HSE06's gap passes into these energies. So this capture's relaxation probably includes a step from one well to another, which one pair of parabolas doesn't describe, and no phonon energy, Huang–Rhys factor, barrier or width is given. This capture is at the level (+2/+1), 0.80 eV above the valence-band top and 1.03 eV below the conduction-band bottom. That isn't among the levels above, since the state at a charge of +2 misses being stable by 0.23 eV where it comes nearest. In that state, with one unpaired electron and 46% of the atoms' spin on one Sb, it has 4 S at 2.19 to 2.26 Å. With the atoms held, the captured electron's level lies near its band as the supercell's own run has that, which needn't be at the edge from which these energies count. So it may be mixed with that band's states, which would weaken the forces, and the phonons' energy, the Huang–Rhys factor and any emission's width aren't settled. By these energies so much of what the capture frees goes to phonons that it would hardly give light, so its peak is only for information. In our tests of an earlier version of this method in GaN, emission peaks were 0.15 to 0.9 eV too low, or 4 to 26% of its gap.", "The study stops at a charge of −1, though the defect may have room for more electrons. So a level may be missing, and the formation energy too high where the Fermi level is high.", "The formation energies count from the elements at 0 K, and not from a real growth, since a compound that limits that is held out so that predictions can be checked on it. So they don't tell how readily the defect forms, and may be below zero."], "on HSE06": ["Our DFT code then relaxed the perfect cell and four of the defect's structures in HSE06, on the same lattice but without dispersion forces. The perfect cell's atoms moved by up to 0.03 Å, which gained 0.14 eV, and the defect's structures were given the same moves beforehand. The valence-band top and the gap of 1.84 eV are HSE06's by our DFT code for the crystal's own cell, whose atoms were relaxed likewise, but on a k-mesh and with its symmetry kept. That widened the gap by 0.01 eV.", "At each structure's end our DFT code searched for a lower electronic state, with the net spin free. The atoms were held in that search, so it can miss a state that is lower only once they have moved. For the states that count it found none more than 0.03 eV lower.", "Last, this hybrid relaxed the defect straight from each supplied structure. At −1 that gave the state that counts, whose gain on relaxing is from there.", "With r²SCAN+rVV10, VASP also relaxed the states that are stable or nearly so in a larger supercell, of 120 atoms whose images lie 16.0 Å apart, and corrected them likewise. That changed their energies by +0.06 eV at +3, −0.02 eV at +2, −0.11 eV at +1 and +0.02 eV at −1. In that cell they and the perfect crystal were last relaxed with four k-points in place of one, which by itself changed their energies by up to 0.01 eV. HSE06 wasn't run in that cell, and its energies at those charges are given the same changes. Any other charge takes the change of the nearest one that was repeated.", "As the Fermi level rises through the gap, the defect's charge goes from +3 to +1, then −1. (+3/+1) lies 1.01 eV above the valence-band top and 0.83 eV below the conduction-band bottom. It takes more than one electron at once (negative U), and there the charge +2 lies 0.36 eV higher. (+1/−1) lies 1.52 eV above the valence-band top and 0.31 eV below the conduction-band bottom. It takes more than one electron at once (negative U), and there the charge 0 lies 0.31 eV higher by a hydrogen-like estimate.", "Counting from the valence-band top, the study from r²SCAN+rVV10's energies, in HSE06's gap of 1.83 eV on r²SCAN's structure, has (+3/+1) at 1.03 eV; (+1/−1) at 1.45 eV.", "At a charge of +3, it has 4 S at 2.22 to 2.25 Å. At a charge of +1, it has 3 S at 2.23 to 2.31 Å and 1 Sb at 2.62 Å, and one Sb atom has moved 1.8 Å away from it. At a charge of −1, it has 5 S at 2.29 to 2.49 Å, and one Sb atom has moved 2.5 Å away from it.", "The defect's own relaxation in HSE06 gained 0.04 eV at +3, 0.03 eV at +2, 0.06 eV at +1 and 0.10 eV at −1.", "The following capture's numbers are only for information, and aren't settled, since one of its two states isn't counted as stable. At a charge of +2 the defect can capture an electron from the conduction-band bottom, which frees 1.19 eV. The atoms then rearrange, by 24.8 amu^½ Å in mass-weighted distance, and give 1.11 eV to phonons, so the emission peaks at 0.08 eV. Of that relaxation, 0.06 eV is the correction for the cell's size, mostly for the ions' polarisation beyond it. The motion and its forces are only those within the cell. An atom moves by 1.5 Å or more, even to the nearest copy of the final structure. Any error in HSE06's gap passes into these energies. So this capture's relaxation probably includes a step from one well to another, which one pair of parabolas doesn't describe, and no phonon energy, Huang–Rhys factor, barrier or width is given. This capture is at the level (+2/+1), 0.65 eV above the valence-band top and 1.19 eV below the conduction-band bottom. That isn't among the levels above, since the state at a charge of +2 misses being stable by 0.36 eV where it comes nearest. In that state, with one unpaired electron and 42% of the atoms' spin on one Sb, it has 4 S at 2.18 to 2.26 Å.", "The study stops at a charge of −1, though the defect may have room for more electrons. So a level may be missing where the Fermi level is high."], "on DD-RSH-CAM": ["Our DFT code then relaxed the perfect cell and four of the defect's structures in DD-RSH-CAM, on the same lattice but without dispersion forces. The perfect cell's atoms moved by up to 0.03 Å, which gained 0.10 eV, and the defect's structures were given the same moves beforehand. The valence-band top and the gap of 1.81 eV are DD-RSH-CAM's by our DFT code for the crystal's own cell, whose atoms were relaxed likewise, but on a k-mesh and with its symmetry kept. That widened the gap by 0.01 eV. DD-RSH-CAM's share of exact exchange falls from 100% at short range to 9% at long range, which is the inverse of the crystal's electronic permittivity, and is half way between at 0.4 Å.", "At each structure's end our DFT code searched for a lower electronic state, with the net spin free. The atoms were held in that search, so it can miss a state that is lower only once they have moved. For the states that count it found none more than 0.03 eV lower.", "Last, this hybrid relaxed the defect straight from each supplied structure. At −1 that gave the state that counts, whose gain on relaxing is from there.", "With r²SCAN+rVV10, VASP also relaxed the states that are stable or nearly so in a larger supercell, of 120 atoms whose images lie 16.0 Å apart, and corrected them likewise. That changed their energies by +0.06 eV at +3, −0.02 eV at +2, −0.11 eV at +1 and +0.02 eV at −1. In that cell they and the perfect crystal were last relaxed with four k-points in place of one, which by itself changed their energies by up to 0.01 eV. DD-RSH-CAM wasn't run in that cell, and its energies at those charges are given the same changes. Any other charge takes the change of the nearest one that was repeated.", "As the Fermi level rises through the gap, the defect's charge goes from +3 to +1, then −1. (+3/+1) lies 1.00 eV above the valence-band top and 0.81 eV below the conduction-band bottom. It takes more than one electron at once (negative U), and there the charge +2 lies 0.32 eV higher. (+1/−1) lies 1.51 eV above the valence-band top and 0.31 eV below the conduction-band bottom. It takes more than one electron at once (negative U), and there the charge 0 lies 0.30 eV higher by a hydrogen-like estimate.", "Counting from the valence-band top, the study from r²SCAN+rVV10's energies, in HSE06's gap of 1.8 eV, has (+3/+1) at 1.03 eV; (+1/−1) at 1.45 eV. That puts (+3/+1) 0.80 eV and (+1/−1) 0.37 eV below HSE06's conduction-band bottom.", "At a charge of +3, it has 4 S at 2.22 to 2.25 Å. At a charge of +1, it has 3 S at 2.23 to 2.31 Å and 1 Sb at 2.63 Å, and one Sb atom has moved 1.8 Å away from it. At a charge of −1, it has 5 S at 2.29 to 2.48 Å, and one Sb atom has moved 2.5 Å away from it.", "The defect's own relaxation in DD-RSH-CAM gained 0.03 eV at +3, 0.03 eV at +2, 0.05 eV at +1 and 0.04 eV at −1.", "The following capture's numbers are only for information, and aren't settled, since one of its two states isn't counted as stable. At a charge of +2 the defect can capture an electron from the conduction-band bottom, which frees 1.13 eV. The atoms then rearrange, by 24.8 amu^½ Å in mass-weighted distance, and give 0.99 eV to phonons, so the emission peaks at 0.14 eV. Of that relaxation, 0.06 eV is the correction for the cell's size, mostly for the ions' polarisation beyond it. The motion and its forces are only those within the cell. An atom moves by 1.5 Å or more, even to the nearest copy of the final structure. Any error in DD-RSH-CAM's gap passes into these energies. So this capture's relaxation probably includes a step from one well to another, which one pair of parabolas doesn't describe, and no phonon energy, Huang–Rhys factor, barrier or width is given. This capture is at the level (+2/+1), 0.68 eV above the valence-band top and 1.13 eV below the conduction-band bottom. That isn't among the levels above, since the state at a charge of +2 misses being stable by 0.32 eV where it comes nearest. In that state, with one unpaired electron and 39% of the atoms' spin on one Sb, it has 4 S at 2.19 to 2.26 Å.", "The study stops at a charge of −1, though the defect may have room for more electrons. So a level may be missing where the Fermi level is high."]}, "run_times": ["HSE06 single point, with a search for lower states, in our DFT code, 2 runs (60 to 61 atoms): 141 to 378 s each on 8 vCPUs (AMD EPYC, Intel Xeon).", "HSE06 relaxation, with a search for lower states, in our DFT code, 5 runs (60 to 61 atoms): 249 to 687 s each on 8 vCPUs (AMD EPYC, Intel Xeon).", "HSE06 band edges of the host in our DFT code, 2 runs (20 atoms): 21 to 49 s each on 16 vCPUs (AMD EPYC, Intel Xeon).", "HSE06 relaxation of the host's own cell in our DFT code (20 atoms): 162 s on 8 vCPUs (Intel Xeon).", "DD-RSH-CAM single point, with a search for lower states, in our DFT code, 2 runs (60 to 61 atoms): 234 to 539 s each on 8 vCPUs (Intel Xeon).", "DD-RSH-CAM relaxation, with a search for lower states, in our DFT code, 5 runs (60 to 61 atoms): 228 to 2,435 s each on 8 vCPUs (AMD EPYC, Intel Xeon).", "DD-RSH-CAM band edges of the host in our DFT code, 2 runs (20 atoms): 25 to 55 s each on 16 vCPUs (AMD EPYC, Intel Xeon).", "DD-RSH-CAM relaxation of the host's own cell in our DFT code (20 atoms): 129 s on 8 vCPUs (AMD EPYC).", "HSE06 relaxation, with a search for lower states, in our DFT code, 2 runs (60 to 61 atoms): 25 to 26 s each on one H100.", "DD-RSH-CAM relaxation, with a search for lower states, in our DFT code (61 atoms): 25 s on one H100.", "HSE06 single point of a reference in our DFT code (1 atoms): 11 s on 8 vCPUs (AMD EPYC).", "r²SCAN+rVV10 single point, with a search for lower states, in our DFT code, 4 runs (60 to 61 atoms): 39 to 102 s each on 8 vCPUs (AMD EPYC, AMD EPYC 9755, Intel Xeon).", "r²SCAN+rVV10 single point of a reference in our DFT code (1 atoms): 3 s on 8 vCPUs (AMD EPYC).", "G₀W₀ of the host in our DFT code (20 atoms): 67 s on 16 vCPUs (Intel Xeon).", "G₀W₀ of a doped supercell in our DFT code, 2 runs (61 atoms): 66 to 90 s each on 16 vCPUs (AMD EPYC)."]}